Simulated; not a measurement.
{"material": "amorphous SiO₂/largely crystalline HfO₂ with an oxide layer of 75% Ba and 25% Dy", "family": "dipole layers between amorphous silica and largely crystalline hafnia", "design": {"dopant": "Ba", "codopant": "Dy", "share": 25}, "added_cations_1e14_per_cm2": {"Ba": 5.44, "Dy": 1.81}, "method": "Learned potentials made this structure. NEP89 quenched the two films, and PET-MAD relaxed them, and then, with every mass set to 25 u, melted the middle of the stack at 5000 K, held it at 3200 K for 4.5 ps, cooled it to 1400 K in 9 ps and then to 100 K, and relaxed it. r²SCAN in our DFT code at 500 eV (PAW, Γ point, dipole correction) then relaxed it for up to 12 steps, towards 0.12 eV/Å. Atoms tagged 0 stayed where the potentials put them, and those tagged 2 moved as one body. The undoped stacks' and crystalline oxides' values were calculated beforehand in our DFT code, with the same PAW files. A threshold shift is the vacuum step of a blank, which is the same stack with a layer of HfO₂, less this stack's. The learned potential is poor for open 4f shells, so it melted Y in place of Dy, and only the DFT relaxation tells the two apart. There Dy is trivalent, with its 4f electrons held in the core, so their levels are left out of the gap.", "check_against_measurements": "This method missed its check: for six elements, differences between mean shifts were 0.32 V off, where 0.25 was allowed and predicting no change gives 0.44. That supports a large change's direction, and not its size. The other quantities are unchecked. No measured shift was compared for Ba. Measured with Dy alone, in other stacks: about −0.25 V from a 1 nm cap, of which an unknown share reached the interface (Van Elshocht et al., Journal of Vacuum Science and Technology B 27, 209, 2009).", "limits": "There is no silicon channel, gate metal or fixed charge, and the layer was put at the interface by hand. The potentials have no explicit long-range electrostatics. PET-MAD's energies favour large dipoles more than r²SCAN's do, so it probably exaggerates differences between layers. The slab's free faces can set its gap. The melt's height is fixed by an assumed volume for each oxide, which the added thickness mostly repeats.", "note": "This is one small glass. Its step scatters from glass to glass by 0.6 to 1.2 V, depending on the layer, so only the mean of many is a prediction. A state's shares are as our DFT code divides it among the atoms, and another division would give other shares.", "caution": "Some of these results are doubtful; see the notes after them.", "zero_of_the_shifts": "The blank only adds HfO₂ to HfO₂, which should shift nothing, yet its vacuum step lies 0.26 ± 0.05 V from that of the stack with no layer, for an unknown cause. So the zero of these shifts is unsure by about that much, and those from the blank were mostly more negative than the measured ones.", "threshold_shift_of_all_cells_V": {"mean": -1.202, "standard_error": 0.08, "cells": 128, "mean_from_the_stack_with_no_layer": -0.937}, "r2SCAN": {"vacuum_step_hafnia_less_silica_eV": 1.829, "slab_gap_eV": 2.364, "highest_filled_state_shares": {"O": 0.95, "Si": 0.0, "Hf": 0.04, "Ba": 0.0, "Dy": 0.0}, "lowest_empty_state_shares": {"O": 0.64, "Si": 0.31, "Hf": 0.0, "Ba": 0.05, "Dy": 0.0}, "threshold_shift_V": -3.651, "largest_force_left_eV_per_angstrom": 0.293, "dopants": {"Ba": {"effective_coordination_number": 5.19, "oxygen_bond_angstrom": 2.684, "share_of_its_oxygens_on_Si": 0.61, "share_of_its_oxygens_on_Hf": 0.52}, "Dy": {"effective_coordination_number": 5.22, "oxygen_bond_angstrom": 2.224, "share_of_its_oxygens_on_Si": 0.55, "share_of_its_oxygens_on_Hf": 0.55}}, "Si_O_Si_bridges": 41, "oxygens_on_one_Si": 14, "O_O_bonds": 0}, "structure_from_the_learned_potentials": {"cell_angstrom": [10.5, 10.5, 29.0], "elements": "O O Si O O O O O O Si Si Si Si O O Si O Si O O O Si Si O O Si O O Si O O O O Si O Si Si O O Si O O O O O O O O Si O O O Si O O O O Si Si Si Si O Si Si O O O O O Si O O Hf O O Hf O Hf Hf O O O Hf Hf O O Hf O Hf O Hf O O O Hf O Hf O O O O O Hf O O O O O O O O O O O O O O O O Hf O O Hf Hf O O O Hf O O Hf Hf O O O Hf O O Hf Hf O Hf Hf Hf Ba O O Ba O Ba O O O O O Dy Dy Ba Ba Ba O", "tags": "11001001010010001110111011101010100111100110100101100101011000010011101021212121212121112222221211111221222211121111211111121122221122221221212211111111111111111", "positions_angstrom": [[9.018, 1.698, 10.612], [4.359, 8.169, 9.665], [0.344, 5.976, 5.937], [9.718, 9.804, 5.126], [3.02, 2.054, 7.945], [4.152, 6.838, 7.624], [7.251, 0.693, 5.01], [7.362, 4.038, 10.676], [0.529, 8.757, 7.244], [9.402, 0.095, 10.894], [0.458, 9.596, 8.617], [3.5, 6.407, 6.197], [4.849, 7.508, 11.113], [6.832, 5.11, 6.487], [0.654, 3.058, 7.669], [5.507, 4.121, 6.356], [6.792, 10.385, 9.473], [9.699, 5.504, 12.378], [7.804, 5.787, 8.784], [6.113, 8.684, 7.63], [1.633, 2.193, 10.103], [3.962, 3.132, 8.8], [7.482, 5.638, 10.36], [4.323, 5.068, 5.74], [0.827, 6.01, 12.002], [1.735, 9.746, 11.187], [0.192, 6.96, 16.386], [5.189, 3.599, 7.864], [1.492, 1.96, 8.495], [5.562, 2.706, 5.484], [6.035, 6.334, 10.808], [8.28, 10.356, 7.213], [4.806, 2.806, 18.034], [6.818, 10.139, 7.897], [4.544, 0.043, 5.094], [2.934, 1.894, 11.078], [1.47, 6.21, 15.68], [5.363, 8.705, 12.002], [9.618, 9.612, 9.558], [5.759, 1.071, 5.647], [3.595, 9.379, 7.244], [3.439, 6.678, 11.712], [4.32, 2.286, 10.212], [9.48, 6.137, 6.867], [2.935, 2.596, 12.49], [8.721, 3.647, 7.218], [3.735, 7.748, 5.235], [1.611, 9.068, 9.664], [0.486, 8.895, 5.61], [7.114, 2.168, 12.361], [8.815, 6.173, 11.134], [1.92, 6.02, 6.415], [4.563, 8.34, 8.048], [4.752, 3.695, 15.478], [1.916, 9.595, 5.166], [3.163, 4.418, 9.269], [0.292, 7.362, 5.041], [2.04, 6.988, 12.627], [4.855, 2.358, 16.408], [8.717, 0.44, 5.742], [3.476, 9.358, 5.616], [0.119, 4.393, 5.458], [10.071, 3.192, 6.453], [8.271, 2.884, 11.493], [9.642, 1.796, 5.74], [0.574, 0.648, 8.24], [1.813, 8.553, 12.253], [3.017, 0.236, 11.23], [2.952, 6.507, 16.478], [8.234, 5.179, 7.354], [8.359, 9.982, 11.923], [5.866, 0.78, 7.243], [6.696, 5.831, 22.463], [4.838, 5.445, 18.29], [4.947, 6.944, 22.172], [6.753, 6.766, 18.508], [6.695, 4.458, 23.935], [4.978, 4.155, 19.852], [1.448, 3.167, 23.563], [6.709, 8.268, 19.933], [3.198, 4.458, 23.934], [8.614, 2.816, 18.129], [8.447, 8.417, 23.559], [3.133, 1.542, 18.67], [1.45, 9.672, 21.976], [1.63, 0.154, 18.257], [8.506, 4.102, 19.821], [8.549, 0.121, 18.238], [3.196, 5.831, 22.461], [3.196, 9.708, 23.935], [10.197, 0.584, 22.459], [10.197, 4.46, 23.936], [3.197, 2.017, 23.99], [6.697, 7.267, 23.988], [1.466, 9.433, 19.879], [1.448, 4.422, 21.979], [10.284, 6.825, 18.612], [10.209, 8.259, 20.061], [4.903, 6.09, 14.136], [6.226, 1.568, 16.222], [1.128, 4.682, 15.421], [8.445, 4.422, 21.98], [8.447, 3.167, 23.563], [10.298, 1.142, 16.358], [10.197, 2.019, 23.987], [3.196, 7.267, 23.986], [4.947, 1.696, 22.173], [10.197, 7.27, 23.987], [10.206, 3.004, 20.064], [10.247, 0.298, 20.217], [4.85, 7.956, 18.163], [8.445, 9.672, 21.975], [10.192, 5.559, 20.323], [6.714, 0.24, 20.311], [3.147, 0.334, 20.359], [3.463, 1.495, 16.33], [8.446, 6.947, 22.172], [3.237, 5.542, 20.36], [6.661, 5.592, 20.234], [4.835, 5.665, 15.949], [3.24, 8.274, 20.166], [8.502, 7.993, 18.159], [10.238, 1.532, 18.347], [6.696, 0.581, 22.463], [8.557, 5.51, 18.346], [3.248, 3.027, 20.08], [10.196, 9.71, 23.929], [1.448, 8.417, 23.559], [4.946, 9.669, 21.978], [1.448, 1.699, 22.172], [8.467, 9.396, 19.833], [1.412, 4.086, 19.875], [4.948, 4.42, 21.977], [6.698, 2.017, 23.989], [6.698, 9.708, 23.934], [4.947, 8.415, 23.562], [1.471, 2.721, 18.258], [8.447, 1.698, 22.172], [3.196, 0.582, 22.463], [3.156, 6.763, 18.752], [1.446, 6.947, 22.171], [4.974, 9.372, 19.86], [10.196, 5.832, 22.463], [4.948, 3.166, 23.561], [9.096, 9.429, 16.011], [1.951, 6.95, 14.224], [0.424, 0.118, 11.54], [3.312, 9.35, 16.449], [6.639, 6.269, 16.498], [8.758, 4.642, 15.892], [1.556, 8.045, 18.335], [6.691, 3.083, 19.947], [9.48, 3.84, 12.156], [4.745, 0.156, 18.341], [9.251, 5.943, 13.8], [6.376, 0.08, 11.491], [6.788, 1.483, 18.423], [1.635, 6.11, 9.372], [5.076, 4.123, 12.642], [1.505, 2.375, 14.836], [1.438, 5.506, 18.466]]}, "structure_after_r2SCAN": {"cell_angstrom": [10.5, 10.5, 29.0], "elements": "O O Si O O O O O O Si Si Si Si O O Si O Si O O O Si Si O O Si O O Si O O O O Si O Si Si O O Si O O O O O O O O Si O O O Si O O O O Si Si Si Si O Si Si O O O O O Si O O Hf O O Hf O Hf Hf O O O Hf Hf O O Hf O Hf O Hf O O O Hf O Hf O O O O O Hf O O O O O O O O O O O O O O O O Hf O O Hf Hf O O O Hf O O Hf Hf O O O Hf O O Hf Hf O Hf Hf Hf Ba O O Ba O Ba O O O O O Dy Dy Ba Ba Ba O", "tags": "11001001010010001110111011101010100111100110100101100101011000010011101021212121212121112222221211111221222211121111211111121122221122221221212211111111111111111", "positions_angstrom": [[9.181, 1.658, 10.616], [4.445, 8.171, 9.658], [0.344, 5.976, 5.937], [9.718, 9.804, 5.126], [3.004, 2.033, 7.823], [4.152, 6.838, 7.624], [7.251, 0.693, 5.01], [7.535, 4.014, 10.586], [0.529, 8.757, 7.244], [9.477, 0.044, 10.895], [0.458, 9.596, 8.617], [3.5, 6.407, 6.197], [5.0, 7.466, 11.072], [6.832, 5.11, 6.487], [0.654, 3.058, 7.669], [5.507, 4.121, 6.356], [6.806, 10.384, 9.47], [9.922, 5.447, 12.329], [7.881, 5.815, 8.772], [6.113, 8.684, 7.63], [1.715, 2.065, 10.066], [3.96, 3.049, 8.74], [7.639, 5.626, 10.358], [4.323, 5.068, 5.74], [1.049, 5.83, 11.854], [1.789, 9.566, 11.14], [0.924, 5.93, 16.086], [5.189, 3.599, 7.864], [1.512, 1.941, 8.464], [5.562, 2.706, 5.484], [6.215, 6.356, 10.743], [8.28, 10.356, 7.213], [5.718, 1.861, 17.497], [6.818, 10.139, 7.897], [4.544, 0.043, 5.094], [3.044, 1.674, 10.97], [2.242, 5.431, 15.286], [5.438, 8.65, 12.016], [9.623, 9.592, 9.532], [5.759, 1.071, 5.647], [3.595, 9.379, 7.244], [3.644, 6.553, 11.559], [4.371, 2.099, 10.037], [9.48, 6.137, 6.867], [3.177, 2.299, 12.389], [8.721, 3.647, 7.218], [3.735, 7.748, 5.235], [1.605, 8.956, 9.598], [0.486, 8.895, 5.61], [7.199, 2.13, 12.243], [9.008, 6.116, 11.096], [1.92, 6.02, 6.415], [4.563, 8.34, 8.048], [5.519, 3.038, 15.04], [1.916, 9.595, 5.166], [3.158, 4.31, 9.263], [0.292, 7.362, 5.041], [2.271, 6.778, 12.491], [5.803, 1.615, 15.842], [8.717, 0.44, 5.742], [3.476, 9.358, 5.616], [0.119, 4.393, 5.458], [10.071, 3.192, 6.453], [8.387, 2.851, 11.447], [9.642, 1.796, 5.74], [0.574, 0.648, 8.24], [1.907, 8.337, 12.163], [3.086, 0.022, 11.086], [3.727, 5.6, 16.02], [8.234, 5.179, 7.354], [8.404, 9.917, 11.87], [5.866, 0.78, 7.243], [7.657, 4.761, 21.929], [5.775, 4.465, 17.791], [5.908, 5.875, 21.638], [7.724, 5.726, 18.063], [7.656, 3.388, 23.401], [5.914, 3.123, 19.334], [2.41, 2.098, 23.029], [7.59, 7.23, 19.415], [4.159, 3.389, 23.4], [9.598, 1.798, 17.564], [9.408, 7.348, 23.025], [4.114, 0.511, 18.127], [2.411, 8.603, 21.442], [2.641, -0.878, 17.706], [9.466, 3.02, 19.309], [9.464, -0.909, 17.701], [4.157, 4.761, 21.926], [4.158, 8.638, 23.401], [11.158, -0.485, 21.925], [11.158, 3.391, 23.402], [4.158, 0.948, 23.456], [7.658, 6.198, 23.454], [2.405, 8.415, 19.352], [2.41, 3.352, 21.445], [11.192, 5.796, 18.214], [11.132, 7.238, 19.62], [5.613, 5.775, 13.921], [7.255, 1.002, 15.606], [1.928, 4.043, 14.602], [9.406, 3.353, 21.446], [9.408, 2.097, 23.029], [11.232, 0.037, 15.857], [11.158, 0.95, 23.453], [4.157, 6.197, 23.452], [5.908, 0.626, 21.638], [11.158, 6.2, 23.453], [11.174, 1.923, 19.513], [11.204, -0.75, 19.651], [5.748, 6.918, 17.481], [9.406, 8.602, 21.441], [11.139, 4.464, 19.816], [7.655, -0.789, 19.746], [4.145, -0.708, 19.8], [4.54, 0.587, 15.663], [9.408, 5.877, 21.637], [4.176, 4.485, 19.825], [7.603, 4.527, 19.732], [5.748, 4.97, 15.644], [4.222, 7.252, 19.62], [9.425, 6.957, 17.731], [11.16, 0.445, 17.81], [7.658, -0.488, 21.928], [9.472, 4.467, 17.872], [4.191, 1.966, 19.547], [11.157, 8.641, 23.395], [2.409, 7.348, 23.025], [5.908, 8.599, 21.444], [2.41, 0.629, 21.638], [9.384, 8.38, 19.317], [2.367, 3.024, 19.343], [5.909, 3.35, 21.443], [7.659, 0.948, 23.454], [7.659, 8.639, 23.4], [5.908, 7.345, 23.027], [2.433, 1.688, 17.649], [9.408, 0.628, 21.637], [4.158, -0.488, 21.929], [4.054, 5.762, 18.263], [2.408, 5.878, 21.636], [5.918, 8.39, 19.306], [11.157, 4.763, 21.929], [5.909, 2.097, 23.027], [9.991, 8.215, 15.463], [2.457, 6.641, 14.058], [0.497, -0.059, 11.53], [4.327, 8.405, 15.807], [7.647, 5.294, 16.031], [9.604, 3.729, 15.43], [2.438, 7.005, 17.886], [7.636, 2.034, 19.366], [9.55, 3.804, 12.181], [5.739, -0.832, 17.739], [9.678, 5.99, 13.752], [6.45, 0.062, 11.534], [7.74, 0.498, 17.811], [1.673, 6.076, 9.316], [5.108, 3.995, 12.346], [2.364, 1.609, 14.838], [2.363, 4.46, 17.952]]}, "notes_on_the_results": {"known_limit": "Where our DFT code holds a lanthanide's 4f shell in the core, it uses pslibrary's PAW files with an added f projector. That projector was set by agreement with VASP, so a repeat in VASP isn't wholly independent. "}, "run_times": ["melt and quench of 2 cells with the learned potential PET-MAD, 64 runs (161 atoms): 2,192 to 5,043 s each on 4 vCPUs (AMD EPYC, Intel Xeon).", "r²SCAN relaxation in our DFT code, 128 runs (161 atoms): 113 to 1,314 s each on 16 vCPUs (AMD EPYC, Intel Xeon).", "HSE06 single point in our DFT code, 4 runs (161 atoms): 537 to 1,134 s each on 16 vCPUs (AMD EPYC, Intel Xeon)."]}